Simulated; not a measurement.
{"formula": "MgFeSi2O6", "space_group": "C2/c", "property": "dielectric response", "method": {"name": "r²SCAN+U (U = 2.5 eV on Fe) finite displacements for the vibrations and the Born charges, by forces and Berry phases, and HSE06 perturbation theory for the electronic permittivity, at 0 K, in its magnetic order", "program": "dft", "known_error": "In our tests of this method on magnetic insulators in which HSE06 gave a value, most of them with a U, the electronic permittivity was typically 5% from the measured one (12 crystals, whose mean errors reached 10%), and the static one typically 7% (15, many measured at room temperature, whose mean errors reached 21%)."}, "notes": ["Perturbation theory here doesn't take r²SCAN with spin, so the electronic permittivity is HSE06's, on the same structure.", "The indices and the reflectance, at normal incidence, hold well below the gap and above the vibrations, and the polarisability is by Clausius and Mossotti's relation. A single permittivity is a mean over directions, and the single index and the reflectance follow from the mean electronic permittivity. The principal indices are listed lowest first, and the birefringence is their spread.", "Tensors have x along a and y in the plane of a and b, and a Born tensor is that of the atom at its site's listed position, with a row for each direction of the field. An element's sites are numbered in the structure's order.", "The listed frequencies are harmonic, at Γ and transverse, with each degenerate set given once. Stability away from Γ wasn't calculated.", "The remaining notes are on the crystal's structure and ground state.", "In our tests on oxides, the gap in r²SCAN with a U missed measured ones by 0.5 eV on average, and was about as often too wide as too narrow.", "r²SCAN+U can choose the wrong magnetic order, or give one to a crystal that really has none."], "structure": {"cell": {"a": 10.073, "b": 8.881, "c": 5.358, "beta": 112.02}, "sites": [["Mg", "4e", 0, 0.2385, 0.25], ["Fe", "4e", 0, 0.5969, 0.25], ["Si", "8f", 0.2063, 0.0883, 0.6959], ["O", "8f", 0.1184, 0.2418, 0.6494], ["O", "8f", 0.121, 0.404, 0.1765], ["O", "8f", 0.1523, 0.0288, 0.3779]], "relaxed_in": "r²SCAN+U (U = 2.5 eV on Fe)", "starting_structure": "a calculated one from the Alexandria database"}, "values": {"static_permittivity": 7.0, "electronic_permittivity": 2.85, "ionic_permittivity": 4.15, "refractive_index": 1.69, "principal_refractive_indices": [1.683, 1.691, 1.694], "birefringence": 0.011, "reflectance_below_the_gap": 0.066, "electronic_polarisability_Å3_per_formula_unit": 10.1, "static_permittivity_tensor": [[7.42, 0, -0.24], [0, 7.4, 0], [-0.24, 0, 6.19]], "electronic_permittivity_tensor": [[2.86, 0, 0.01], [0, 2.83, 0], [0.01, 0, 2.87]], "born_charges_e": [{"site": "Mg", "mean": 2.08, "tensor": [[2.01, 0, 0.11], [0, 2.15, 0], [0.14, 0, 2.08]]}, {"site": "Fe", "mean": 2.29, "tensor": [[2.28, 0, -0.11], [0, 2.4, 0], [-0.1, 0, 2.19]]}, {"site": "Si", "mean": 3.26, "tensor": [[3.29, -0.24, -0.03], [-0.16, 3.11, -0.22], [-0.01, -0.34, 3.39]]}, {"site": "O1", "mean": -1.79, "tensor": [[-1.79, 0.7, 0.02], [0.66, -2.09, 0.12], [-0.02, 0.1, -1.48]]}, {"site": "O2", "mean": -1.82, "tensor": [[-2.12, 0.09, -0.3], [0.06, -1.56, -0.02], [-0.27, 0, -1.78]]}, {"site": "O3", "mean": -1.84, "tensor": [[-1.52, 0.49, 0.31], [0.42, -1.74, -0.62], [0.28, -0.62, -2.26]]}], "infrared_active_frequencies_cm-1": [145, 179, 187, 233, 253, 264, 275, 289, 319, 333, 377, 383, 408, 418, 462, 481, 483, 520, 521, 616, 745, 891, 933, 944, 999, 1026, 1058], "permittivity_that_each_adds": [0.0, 0.21, 0.43, 0.41, 0.03, 0.0, 0.47, 0.4, 0.09, 0.02, 0.19, 0.0, 0.12, 0.14, 0.05, 0.2, 0.59, 0.05, 0.01, 0.08, 0.0, 0.08, 0.16, 0.2, 0.06, 0.1, 0.07], "other_optical_frequencies_cm-1": [110, 123, 135, 169, 180, 189, 201, 249, 253, 289, 307, 314, 318, 343, 353, 400, 445, 462, 491, 496, 549, 556, 657, 726, 871, 935, 996, 1005, 1027, 1028], "highest_polar_longitudinal_frequency_cm-1": 1138}, "measured": ["Measured on FeMgSi2O6 (phase not stated): refractive index 1.7089 (at 589 nm, middle principal value).", "Measured on MgFeSi2O6 (phase not stated): refractive index 1.724 (at 589 nm, middle principal value).", "Measured on FeMgSi2O6 (phase not stated): refractive index 1.7079 (at 589 nm, least principal value)."], "ground_state": {"method": "r²SCAN+U", "program": "dft", "energy_above_hull_meV_per_atom": 32, "magnetic_order": "antiferromagnetic"}, "notes_on_the_results": {"notes": ["Of the 4.15 that the ions add to the mean permittivity, 0.59 comes from the vibration at 483 cm⁻¹ (kinetic energy 61% O and 32% Si), 0.47 from that at 275 cm⁻¹ (54% O, 22% Mg, 13% Si and 10% Fe) and 0.43 from that at 187 cm⁻¹ (55% O, 31% Fe and 12% Si). The lowest vibration that adds 0.1 or more is at 179 cm⁻¹ (50% Fe, 28% O and 13% Mg), and adds 0.21. The polar vibrations' mean frequency, weighted by what each adds and taken over inverse squares, is 298 cm⁻¹.", "The lowest optical vibration's kinetic energy is 71% O and 26% Si, and the highest one's 61% O and 39% Si.", "The structure's symmetry forbids piezoelectricity.", "For comparison, the crystal was relaxed again and calculated wholly in PBEsol, with a U of 3.5 eV on Fe. Its volume there is 0.2% larger. Its gap on the k-mesh is then 2.68 eV. That gives a mean electronic permittivity of 3.15 and a static one of 7.56, with the lowest vibration at 107 cm⁻¹. That relaxation, and any run in PBEsol with phonons or Berry phases, count in this record's times, but not in its values.", "The remaining notes are on the crystal's structure and ground state.", "The crystal lies 32 meV per atom above another structure of this formula, one from the Materials Project in space group Pbca."]}, "run_times": {"this_property": ["r²SCAN+U finite-difference Γ-point phonons with their ground state (40 atoms, 45 k-points, spin-polarised): 25 min on 16 vCPUs (AMD EPYC).", "r²SCAN+U single point with Berry-phase polarisation, 31 runs (40 atoms, 72 k-points, spin-polarised): 26 s to 2.4 min each on 16 vCPUs, summing to 54 min.", "HSE06 single point (40 atoms, 12 k-points, spin-polarised): 9.8 min on 16 vCPUs (AMD EPYC).", "HSE06 DFPT permittivity and Born charges with their ground state (40 atoms, 12 k-points, further k-points of its own for the field's response, spin-polarised): 6.3 min on 32 vCPUs (AMD EPYC).", "PBEsol+U single point, 3 runs (40 atoms, spin-polarised): from 9 s (24 k-points) to 31 s (96 k-points) on 16 vCPUs (AMD EPYC), summing to 51 s.", "PBEsol+U search for the lowest filling of the orbitals (40 atoms, 6 k-points, spin-polarised, light settings): 81 s on 4 vCPUs (Intel Xeon).", "PBEsol+U relaxation (40 atoms, 24 k-points, spin-polarised, 6 steps): 18 s on 16 vCPUs (AMD EPYC).", "PBEsol+U single point with band energies, 2 runs (40 atoms, 96 k-points, spin-polarised): 26 s (bands at 10 k-points) and 32 s (bands at 46 k-points) on 16 vCPUs.", "PBEsol+U DFPT Γ-point phonons, permittivity and Born charges with their ground state (40 atoms, 45 k-points, 96-point k-mesh for the field's response in a reduced basis, spin-polarised): 2.4 h on 16 vCPUs (AMD EPYC).", "Together these used 67 vCPU-hours."]}}